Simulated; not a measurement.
{"formula": "BaHg2(BO3)2", "space_group": "P-1", "property": "refractive index and optical absorption", "method": {"name": "r²SCAN by independent particles, moved to HSE06's gap, without excitons, local fields, phonons or spin–orbit coupling", "program": "dft", "known_error": "In our tests on 54 crystals with direct gaps over 1.2 eV, it missed the refractive index measured below the gap by 3% on average, while Abbe numbers were about a quarter too high, and absorption near the edge was often only half the measured."}, "notes": ["Local fields, which are strong in a molecule or a molecular ion, would lower the index most along its bonds, and can halve the birefringence. If p, d or f levels of Hg form a band edge, spin–orbit coupling mixes them, which can brighten a weak or forbidden transition, though not one that parity forbids, and can shrink the spread between polarisations.", "The onsets share the error of HSE06's gap. In our tests on 150 semiconductors to which it gave 1 to 4 eV, HSE06 missed the measured gap by 0.3 eV on average, and was up to about 1 eV too narrow in ionic ones.", "The remaining notes are on the crystal's structure and ground state.", "The gap in r²SCAN is typically 20 to 30% too narrow, by our tests."], "structure": {"cell": {"a": 5.097, "b": 5.333, "c": 7.217, "alpha": 72.02, "beta": 70.93, "gamma": 63.23}, "sites": [["Ba", "1a", 0, 0, 0], ["Hg", "2i", 0.2393, 0.1934, 0.4045], ["B", "2i", 0.3931, 0.3829, 0.7205], ["O", "2i", 0.162, 0.3739, 0.6597], ["O", "2i", 0.3568, 0.6214, 0.7697], ["O", "2i", 0.3574, 0.8706, 0.2507]], "relaxed_in": "r²SCAN", "starting_structure": "a calculated one from the Alexandria database"}, "values": {"refractive_index_at_long_wavelengths": 1.9, "electronic_permittivity": 3.62, "refractive_index_at_589_nm": 1.96, "refractive_index_at_589_nm_by_polarisation": {"at 51° from c": 1.79, "at 27° from a": 1.92, "at 26° from b": 2.14}, "birefringence_at_long_wavelengths": 0.3, "birefringence_at_589_nm": 0.349, "abbe_number": 23, "onset_of_direct_absorption_at_1_per_μm_eV": 3.54, "onset_above_band_gap_eV": 0.77, "onset_of_direct_absorption_at_10_per_μm_eV": 4.32, "direct_absorption_at_589_nm_per_μm": 0, "efficiency_of_an_ideal_solar_cell_0.5_μm_thick_by_direct_absorption_percent": 0.8}, "ground_state": {"method": "r²SCAN", "program": "dft", "energy_above_hull_meV_per_atom": 80, "magnetic_order": "none"}, "notes_on_the_results": {"notes": ["Every transition is moved up by 1.08 eV, which makes the least direct gap 3.53 eV, as in HSE06. The band gap in HSE06 is 2.77 eV, and without phonons nothing is absorbed between the two.", "The transition across r²SCAN's least direct gap, at Γ, is weak: its Kane energy 2|p|²/m is 0.57 eV, as a mean over polarisations. The first transition at that point whose mean Kane energy is 1 eV or more lies 0.84 eV higher.", "Some polarisation reaches 1 per μm at 3.53 eV, and at 4.06 eV all of them do, a spread of 0.53 eV. The first polarisation lies at 57° from b and the last at 46° from c, 84° apart.", "Up to 11 eV, the mean ε₂, smoothed by 0.1 eV, has peaks of 2.8 at 5.5 eV, 2.6 at 7.0 eV, 3.2 at 8.9 eV and 3.1 at 9.6 eV.", "Sunlight (AM1.5G) offers 3.3 mA/cm² above the band gap of 2.77 eV, of which a film 500 nm thick on a mirror, with no reflection at its front, absorbs 0.4 by direct transitions. With only the radiative loss of a perfect absorber with that gap, a film's efficiency would be 0.8%. With so indirect a gap a real film also absorbs with a phonon's help, as silicon does, and could be far more efficient."]}, "run_times": {"this_property": ["HSE06 single point with band energies (11 atoms, 75 k-points, bands at 7 k-points): 29 s on 16 vCPUs (Intel Xeon).", "r²SCAN single point with independent-particle optics (11 atoms, 108 k-points, 86 bands, k·p interpolation between the k-points): 61 s on 4 vCPUs (Intel Xeon).", "r²SCAN single point with independent-particle optics (11 atoms, 108 k-points, 1 k-point for the optics, 22 empty bands): 26 s on 4 vCPUs (Intel Xeon).", "Together these used 14 vCPU-minutes."]}}